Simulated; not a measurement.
{"formula": "Ta4ZnSi", "space_group": "P4/mcc", "property": "plasma frequency and Fermi velocity", "method": {"name": "r²SCAN", "program": "The DFT code and BoltzTraP2 26.3.1", "known_error": "In our tests on 28 metals, its plasma frequencies missed the measured ones by 13% in the median and were mostly too high, most of all in the magnets Fe and FeSn, at 1.7 and 2.6 times the measured."}, "notes": ["BoltzTraP2 interpolated the bands from 115 irreducible k-points. The sums over the Fermi surface are at 300 K, without spin–orbit coupling. The plasma frequency is Drude's, unscreened. All electrons are taken to have one mean free path λ, which isn't calculated. Correlations that make electrons heavier are left out."], "structure": {"cell": {"a": 6.215, "c": 5.041}, "sites": [["Ta", "8m", 0.1625, 0.3449, 0], ["Zn", "2a", 0, 0, 0.25], ["Si", "2c", 0.5, 0.5, 0.25]], "relaxed_in": "r²SCAN", "starting_structure": "a calculated one from the Alexandria database"}, "values": {"plasma_frequency_eV": 3.49, "rms_fermi_velocity_1e5_m_per_s": 3.71, "resistivity_times_mean_free_path_1e-16_ohm_m2": 15.6, "lowest_plasma_frequency_eV": 3.07, "highest_plasma_frequency_eV": 4.19, "resistivity_times_mean_free_path_along_best_axis_1e-16_ohm_m2": 11.1, "resistivity_times_mean_free_path_along_worst_axis_1e-16_ohm_m2": 19.6}, "ground_state": {"method": "r²SCAN", "program": "dft", "energy_above_hull_meV_per_atom": 30, "magnetic_order": "none"}, "notes_on_the_results": {"notes": ["The plasma frequency is 3.07 eV in the ab plane and 4.19 along c, with a root mean square of 3.49. On their own k-mesh, these sums have 0.55 states per eV and atom at the Fermi level.", "The resistivity times λ is 19.6 × 10⁻¹⁶ Ω m² in the ab plane and 11.1 along c, with a harmonic mean of 15.6.", "The remaining notes are on the crystal's structure and ground state.", "Another structure of this formula, one built by analogy with a form of Ta₄NiSi, in space group I422, lies 18 meV per atom below the crystal."]}, "run_times": {"this_property": ["r²SCAN single point with band energies (12 atoms, 250 k-points, bands at 48 k-points): 15 s on 4 vCPUs (AMD EPYC).", "r²SCAN single point with band energies, 2 runs (12 atoms, 250 k-points): 10 s (bands at 115 k-points) and 15 s (bands at 320 k-points) on 16 vCPUs (AMD EPYC).", "BoltzTraP2, band interpolation and Boltzmann transport, 2 runs (12 atoms, 7 bands): 4 s (48 irreducible k-points) and 4 s (115 irreducible k-points) on 4 vCPUs (AMD EPYC).", "Together these used 8.2 vCPU-minutes."]}}